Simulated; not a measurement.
{"material": "amorphous SiO₂/largely crystalline HfO₂ with an oxide layer of 75% Tb and 25% Ca", "family": "dipole layers between amorphous silica and largely crystalline hafnia", "design": {"dopant": "Tb", "codopant": "Ca", "share": 25}, "added_cations_1e14_per_cm2": {"Ca": 1.81, "Tb": 5.44}, "method": "Learned potentials made this structure. NEP89 quenched the two films, and PET-MAD relaxed them, and then, with every mass set to 25 u, melted the middle of the stack at 5000 K, held it at 3200 K for 4.5 ps, cooled it to 1400 K in 9 ps and then to 100 K, and relaxed it. r²SCAN in our DFT code at 500 eV (PAW, Γ point, dipole correction) then relaxed it for up to 12 steps, towards 0.12 eV/Å. Atoms tagged 0 stayed where the potentials put them, and those tagged 2 moved as one body. The undoped stacks' and crystalline oxides' values were calculated beforehand in our DFT code, with the same PAW files. A threshold shift is the vacuum step of a blank, which is the same stack with a layer of HfO₂, less this stack's. The learned potential is poor for open 4f shells, so it melted Y in place of Tb, and only the DFT relaxation tells the two apart. There Tb is trivalent, with its 4f electrons held in the core, so their levels are left out of the gap.", "check_against_measurements": "This method missed its check: for six elements, differences between mean shifts were 0.32 V off, where 0.25 was allowed and predicting no change gives 0.44. That supports a large change's direction, and not its size. The other quantities are unchecked. No measured shift was compared for Ca. No measured shift was compared for Tb.", "limits": "There is no silicon channel, gate metal or fixed charge, and the layer was put at the interface by hand. The potentials have no explicit long-range electrostatics. PET-MAD's energies favour large dipoles more than r²SCAN's do, so it probably exaggerates differences between layers. The slab's free faces can set its gap. The melt's height is fixed by an assumed volume for each oxide, which the added thickness mostly repeats.", "note": "This is one small glass. Its step scatters from glass to glass by 0.6 to 1.2 V, depending on the layer, so only the mean of many is a prediction. A state's shares are as our DFT code divides it among the atoms, and another division would give other shares.", "caution": "Some of these results are doubtful; see the notes after them.", "zero_of_the_shifts": "The blank only adds HfO₂ to HfO₂, which should shift nothing, yet its vacuum step lies 0.26 ± 0.05 V from that of the stack with no layer, for an unknown cause. So the zero of these shifts is unsure by about that much, and those from the blank were mostly more negative than the measured ones.", "threshold_shift_of_all_cells_V": {"mean": -0.544, "standard_error": 0.074, "cells": 127, "mean_from_the_stack_with_no_layer": -0.282}, "r2SCAN": {"vacuum_step_hafnia_less_silica_eV": 0.428, "slab_gap_eV": 3.805, "highest_filled_state_shares": {"O": 0.95, "Si": 0.0, "Hf": 0.05, "Tb": 0.0, "Ca": 0.0}, "lowest_empty_state_shares": {"O": 0.67, "Si": 0.31, "Hf": 0.0, "Tb": 0.01, "Ca": 0.0}, "threshold_shift_V": -2.218, "largest_force_left_eV_per_angstrom": 0.081, "dopants": {"Ca": {"effective_coordination_number": 5.32, "oxygen_bond_angstrom": 2.399, "share_of_its_oxygens_on_Si": 0.5, "share_of_its_oxygens_on_Hf": 0.6}, "Tb": {"effective_coordination_number": 5.64, "oxygen_bond_angstrom": 2.294, "share_of_its_oxygens_on_Si": 0.36, "share_of_its_oxygens_on_Hf": 0.68}}, "Si_O_Si_bridges": 43, "oxygens_on_one_Si": 9, "O_O_bonds": 0}, "structure_from_the_learned_potentials": {"cell_angstrom": [10.5, 10.5, 29.0], "elements": "O O Si O Si O Si O O O O Si O Si O O Si O O O O O O Si O O O O Si O O O Si Si Si O O Si O O Si O Si O O Si Si O O Si O Si Si O Si Si O O O O O O O O O O O Si O O Si Si Hf O O Hf O Hf Hf O O O O O O Hf O Hf O O O O O Hf Hf O Hf Hf O O Hf Hf O O Hf Hf Hf O O Hf O Hf O O O O O O Hf Hf O O O Hf O Hf O O O O O O O O O O O O Hf O O O Hf Hf Tb Ca O Ca O O O Tb Tb Tb O O O Tb O O O Tb O", "tags": "1110001100010010101011111100111101111010010011000101000010111001101101012222221122122222112122221221112112112121112222121212112111211111211211211111111111111111111", "positions_angstrom": [[7.001, 3.15, 10.716], [3.293, 5.76, 9.651], [9.423, 5.255, 12.124], [10.055, 2.446, 9.026], [4.059, 4.326, 6.076], [10.076, 6.903, 7.867], [2.268, 8.091, 11.094], [8.138, 1.55, 12.447], [9.13, 8.247, 5.989], [6.52, 6.773, 7.83], [8.006, 0.011, 5.921], [3.47, 0.178, 11.432], [5.602, 4.932, 6.01], [1.937, 6.441, 5.768], [1.35, 7.504, 9.827], [5.473, 0.71, 6.658], [4.564, 6.544, 10.286], [7.048, 4.171, 8.062], [6.497, 7.566, 12.829], [9.766, 10.467, 7.774], [9.038, 0.414, 10.25], [5.291, 7.837, 9.624], [4.449, 0.948, 10.367], [3.973, 1.934, 9.206], [5.197, 2.876, 8.863], [8.977, 6.865, 12.264], [3.003, 5.303, 5.23], [2.064, 6.485, 7.393], [9.015, 0.284, 11.876], [8.267, 4.278, 12.716], [1.035, 4.518, 8.853], [3.642, 7.224, 11.463], [3.913, 1.186, 6.502], [7.738, 7.888, 11.856], [6.269, 3.93, 9.502], [3.991, 10.273, 12.859], [1.444, 8.324, 12.438], [9.46, 9.825, 6.284], [5.669, 5.294, 10.216], [7.665, 1.368, 8.115], [1.809, 9.397, 6.025], [7.759, 7.816, 10.178], [6.841, 5.403, 7.007], [6.835, 9.361, 8.034], [10.168, 3.844, 16.802], [10.489, 3.759, 9.859], [6.793, 7.977, 8.889], [0.389, 10.054, 5.5], [3.007, 0.001, 5.792], [6.008, 2.61, 14.999], [3.948, 2.685, 5.783], [2.633, 4.598, 8.85], [1.074, 7.456, 8.228], [0.328, 6.162, 5.463], [9.141, 1.09, 8.79], [9.542, 6.713, 6.341], [2.348, 1.355, 11.769], [3.537, 4.511, 7.556], [6.19, 2.901, 13.38], [5.817, 1.019, 15.272], [9.48, 4.852, 10.501], [3.166, 1.264, 7.948], [1.465, 8.93, 7.588], [0.736, 3.231, 11.19], [2.767, 9.541, 10.542], [2.218, 7.992, 5.263], [8.048, 9.468, 12.198], [7.395, 2.978, 12.3], [8.254, 5.712, 6.227], [2.899, 3.104, 9.815], [6.946, 0.243, 7.164], [2.278, 2.942, 11.48], [9.809, 8.789, 23.333], [2.805, 2.292, 21.764], [8.054, 4.696, 23.76], [8.058, 0.882, 22.245], [9.803, 2.294, 21.761], [4.556, 0.882, 22.248], [4.395, 4.299, 17.439], [9.795, 6.116, 18.063], [2.806, 7.54, 21.748], [1.057, 9.934, 23.765], [8.062, 5.91, 15.882], [8.06, 9.938, 23.766], [9.807, 5.012, 21.945], [6.308, 8.791, 23.337], [6.306, 10.267, 21.956], [1.059, 6.128, 22.228], [4.46, 1.194, 20.079], [7.369, 3.014, 15.847], [4.554, 9.937, 23.77], [8.071, 3.026, 18.748], [9.812, 7.54, 21.745], [2.808, 3.545, 23.346], [6.306, 3.548, 23.341], [8.055, 2.252, 23.717], [2.696, 2.21, 19.58], [9.805, 3.546, 23.343], [9.808, 10.266, 21.949], [6.299, 4.944, 18.153], [3.224, 7.696, 16.174], [9.749, 2.0, 19.603], [4.558, 2.25, 23.721], [0.749, 3.387, 19.245], [8.219, 4.292, 17.126], [1.057, 0.881, 22.243], [9.958, 7.494, 19.651], [1.1, 6.212, 20.034], [1.057, 7.492, 23.704], [6.362, 1.727, 19.345], [1.057, 4.69, 23.761], [0.945, 2.255, 16.473], [4.899, 8.696, 15.528], [3.187, 4.11, 19.049], [6.307, 5.013, 21.94], [8.06, 7.498, 23.699], [6.302, 2.293, 21.761], [2.809, 5.01, 21.947], [1.093, 5.006, 18.149], [8.058, 6.131, 22.226], [0.163, 0.612, 15.603], [4.558, 4.694, 23.762], [5.055, 2.477, 17.883], [2.807, 8.789, 23.336], [8.147, 6.466, 20.127], [8.79, 7.668, 16.725], [1.053, 2.247, 23.718], [1.864, 2.359, 14.676], [8.092, 0.932, 20.186], [2.281, 4.1, 16.674], [6.309, 7.543, 21.747], [10.049, 1.12, 17.872], [1.078, 1.07, 20.176], [3.516, 8.876, 18.101], [0.078, 8.05, 15.936], [2.37, 1.291, 17.683], [4.56, 7.497, 23.699], [1.087, 8.746, 19.498], [6.381, 6.618, 19.239], [2.807, 10.265, 21.952], [6.446, 0.284, 18.05], [4.57, 6.057, 16.231], [4.557, 6.129, 22.226], [2.768, 7.63, 19.522], [4.502, 0.151, 17.026], [8.16, 0.428, 16.542], [10.379, 0.156, 12.633], [5.99, 9.824, 13.743], [7.786, 8.801, 15.421], [0.232, 5.243, 13.038], [3.115, 3.902, 12.37], [2.814, 4.372, 14.479], [0.866, 9.775, 17.456], [1.583, 0.26, 13.949], [2.34, 6.63, 17.792], [4.511, 6.58, 20.0], [2.398, 9.541, 15.726], [6.261, 7.044, 15.19], [2.319, 6.547, 14.76], [9.316, 8.843, 18.274], [6.835, 7.609, 17.68], [0.452, 7.22, 13.934], [4.732, 3.535, 15.411]]}, "structure_after_r2SCAN": {"cell_angstrom": [10.5, 10.5, 29.0], "elements": "O O Si O Si O Si O O O O Si O Si O O Si O O O O O O Si O O O O Si O O O Si Si Si O O Si O O Si O Si O O Si Si O O Si O Si Si O Si Si O O O O O O O O O O O Si O O Si Si Hf O O Hf O Hf Hf O O O O O O Hf O Hf O O O O O Hf Hf O Hf Hf O O Hf Hf O O Hf Hf Hf O O Hf O Hf O O O O O O Hf Hf O O O Hf O Hf O O O O O O O O O O O O Hf O O O Hf Hf Tb Ca O Ca O O O Tb Tb Tb O O O Tb O O O Tb O", "tags": "1110001100010010101011111100111101111010010011000101000010111001101101012222221122122222112122221221112112112121112222121212112111211111211211211111111111111111111", "positions_angstrom": [[7.087, 3.073, 10.623], [3.377, 5.743, 9.632], [9.422, 5.18, 12.095], [10.055, 2.446, 9.026], [4.059, 4.326, 6.076], [10.076, 6.903, 7.867], [2.334, 8.075, 11.038], [8.131, 1.452, 12.413], [9.13, 8.247, 5.989], [6.52, 6.773, 7.83], [8.006, 0.011, 5.921], [3.542, 0.113, 11.289], [5.602, 4.932, 6.01], [1.937, 6.441, 5.768], [1.37, 7.466, 9.817], [5.473, 0.71, 6.658], [4.627, 6.51, 10.333], [7.048, 4.171, 8.062], [6.412, 7.397, 12.565], [9.766, 10.467, 7.774], [8.976, 0.362, 10.197], [5.333, 7.821, 9.672], [4.539, 0.923, 10.278], [4.0, 1.939, 9.181], [5.198, 2.905, 8.835], [8.945, 6.784, 12.202], [3.003, 5.303, 5.23], [2.064, 6.485, 7.393], [8.957, 0.174, 11.808], [8.299, 4.163, 12.67], [1.07, 4.523, 8.879], [3.66, 7.172, 11.478], [3.913, 1.186, 6.502], [7.723, 7.788, 11.736], [6.297, 3.91, 9.497], [4.025, 10.212, 12.72], [1.524, 8.414, 12.355], [9.46, 9.825, 6.284], [5.734, 5.262, 10.257], [7.665, 1.368, 8.115], [1.809, 9.397, 6.025], [7.847, 7.754, 10.077], [6.841, 5.403, 7.007], [6.835, 9.361, 8.034], [10.066, 3.718, 16.49], [10.516, 3.742, 9.858], [6.793, 7.977, 8.889], [0.389, 10.054, 5.5], [3.007, 0.001, 5.792], [5.919, 2.492, 14.781], [3.948, 2.685, 5.783], [2.669, 4.582, 8.874], [1.074, 7.456, 8.228], [0.328, 6.162, 5.463], [9.141, 1.09, 8.79], [9.542, 6.713, 6.341], [2.366, 1.253, 11.571], [3.537, 4.511, 7.556], [6.119, 2.826, 13.17], [5.799, 0.896, 15.03], [9.491, 4.823, 10.471], [3.166, 1.264, 7.948], [1.465, 8.93, 7.588], [0.746, 3.171, 11.178], [2.898, 9.455, 10.377], [2.218, 7.992, 5.263], [7.967, 9.372, 12.095], [7.411, 2.887, 12.219], [8.254, 5.712, 6.227], [2.901, 3.075, 9.768], [6.946, 0.243, 7.164], [2.29, 2.859, 11.438], [9.697, 8.546, 22.954], [2.694, 2.048, 21.385], [7.943, 4.452, 23.381], [7.946, 0.638, 21.866], [9.692, 2.05, 21.382], [4.445, 0.638, 21.869], [4.321, 4.14, 17.171], [9.677, 5.97, 17.715], [2.694, 7.296, 21.369], [0.946, 9.69, 23.386], [7.983, 5.812, 15.582], [7.949, 9.694, 23.387], [9.696, 4.769, 21.566], [6.196, 8.547, 22.958], [6.194, 10.023, 21.577], [0.947, 5.884, 21.849], [4.343, 0.97, 19.686], [7.282, 2.936, 15.588], [4.442, 9.694, 23.392], [7.965, 2.914, 18.458], [9.701, 7.296, 21.366], [2.696, 3.302, 22.967], [6.195, 3.305, 22.962], [7.943, 2.009, 23.338], [2.574, 2.019, 19.248], [9.694, 3.303, 22.964], [9.697, 10.023, 21.57], [6.191, 4.855, 17.823], [3.16, 7.596, 15.931], [9.632, 1.854, 19.257], [4.447, 2.006, 23.342], [0.663, 3.205, 18.909], [8.144, 4.218, 16.863], [0.946, 0.637, 21.864], [9.843, 7.317, 19.31], [0.987, 6.003, 19.678], [0.945, 7.248, 23.325], [6.272, 1.566, 19.043], [0.946, 4.446, 23.382], [0.864, 2.156, 16.134], [4.842, 8.548, 15.263], [3.106, 3.902, 18.751], [6.196, 4.77, 21.561], [7.948, 7.254, 23.32], [6.191, 2.049, 21.382], [2.697, 4.767, 21.568], [0.982, 4.849, 17.843], [7.946, 5.887, 21.847], [0.128, 0.498, 15.281], [4.447, 4.451, 23.383], [5.018, 2.34, 17.568], [2.695, 8.545, 22.957], [8.041, 6.244, 19.752], [8.631, 7.588, 16.451], [0.941, 2.003, 23.339], [1.777, 2.314, 14.335], [8.005, 0.744, 19.813], [2.181, 3.946, 16.405], [6.197, 7.3, 21.368], [9.917, 1.02, 17.499], [0.949, 0.842, 19.772], [3.478, 8.694, 17.841], [-0.039, 8.016, 15.77], [2.292, 1.16, 17.328], [4.449, 7.253, 23.32], [0.987, 8.527, 19.165], [6.264, 6.522, 18.947], [2.695, 10.021, 21.573], [6.376, 0.129, 17.746], [4.396, 5.84, 15.793], [4.446, 5.886, 21.848], [2.671, 7.433, 19.2], [4.405, 0.021, 16.778], [8.047, 0.369, 16.215], [10.339, -0.039, 12.48], [5.991, 9.672, 13.592], [7.694, 8.695, 15.092], [0.253, 5.222, 12.959], [3.202, 3.835, 12.222], [2.739, 4.41, 14.295], [0.746, 9.692, 17.214], [1.607, 0.15, 13.722], [2.279, 6.437, 17.475], [4.39, 6.337, 19.642], [2.348, 9.427, 15.493], [6.144, 6.84, 14.892], [2.173, 6.548, 14.527], [9.149, 8.715, 18.035], [6.677, 7.468, 17.342], [0.345, 7.298, 13.762], [4.607, 3.347, 15.169]]}, "notes_on_the_results": {"known_limit": "Where our DFT code holds a lanthanide's 4f shell in the core, it uses pslibrary's PAW files with an added f projector. That projector was set by agreement with VASP, so a repeat in VASP isn't wholly independent. "}, "run_times": ["melt and quench of 2 cells with the learned potential PET-MAD, 64 runs (163 atoms): 2,043 to 5,479 s each on 4 vCPUs (AMD EPYC, Intel Xeon).", "r²SCAN relaxation in our DFT code, 127 runs (163 atoms): 131 to 1,026 s each on 16 vCPUs (AMD EPYC, Intel Xeon).", "HSE06 single point in our DFT code, 4 runs (163 atoms): 568 to 912 s each on 16 vCPUs (AMD EPYC, Intel Xeon)."]}